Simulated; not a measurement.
{"formula": "Mg14CoFeO16", "space_group": "Pmmm", "property": "magnetic ground state among collinear orders", "method": {"name": "r²SCAN+U (U = 2.3 eV on Co and 2.5 eV on Fe)", "program": "dft", "known_error": "On oxides and halides with a U in our tests, it told rightly whether a magnet has a net moment or is an antiferromagnet in 158 of 184, missed measured ordered moments by 0.3 μB on average, and gave an order to 10 of 11 that really have none. Its competing phases and elements may have used any of our builds. Put on one zero, their energies agreed within 0.13 meV per atom in nine of ten, but about one magnetic run in fifty ended in another state."}, "notes": ["The moments are spins alone, and a site's is that within a sphere whose radius is about 0.4 of its atom's shortest bond.", "A label such as O7 counts that element's sites, in the structure's order.", "In our tests on oxides, the gap in r²SCAN with a U missed measured ones by 0.5 eV on average, and was about as often too wide as too narrow."], "caution": "Some of these results are doubtful; see the notes after them.", "values": {"magnetic_order": "antiferromagnetic", "kind_of_order_is_decided_in_this_method": true, "net_moment_μB_per_formula_unit": 0.0, "site_moments_μB": {"Co": [2.57, -2.57], "Fe": [3.42, -3.42], "O7": [0.04, -0.04], "O8": [0.03, -0.03]}, "list_of_orders": [{"order": "the ground state's order (spins opposed in all of the Co–Co pairs at 4.21 Å, all of the Fe–Fe pairs at 4.21 Å, all of the Co–Fe pairs at 4.23 Å and none of the Co–Co pairs at 8.45 Å)", "energy_meV_per_magnetic_atom": -60}, {"order": "spins opposed in all of the Co–Co pairs at 4.21 Å, all of the Fe–Fe pairs at 4.21 Å, all of the Co–Fe pairs at 4.23 Å and all of the Co–Co pairs at 8.45 Å", "energy_meV_per_magnetic_atom": -60}, {"order": "spins opposed in all of the Co–Co pairs at 4.21 Å, all of the Fe–Fe pairs at 4.21 Å, half of the Co–Fe pairs at 4.23 Å and none of the Co–Co pairs at 8.45 Å", "energy_meV_per_magnetic_atom": -48}, {"order": "Co opposed to Fe (spins opposed in none of the Co–Co pairs at 4.21 Å, none of the Fe–Fe pairs at 4.21 Å, all of the Co–Fe pairs at 4.23 Å and none of the Co–Co pairs at 8.45 Å)", "energy_meV_per_magnetic_atom": -28}, {"order": "parallel spins", "energy_meV_per_magnetic_atom": 0}]}, "structure": {"cell": {"a": 4.204, "b": 8.45, "c": 8.452}, "sites": [["Mg", "1a", 0, 0, 0], ["Mg", "1e", 0, 0.5, 0], ["Mg", "2o", 0.5, 0.2495, 0], ["Mg", "2p", 0.5, 0.2472, 0.5], ["Mg", "2s", 0.5, 0, 0.2499], ["Mg", "2t", 0.5, 0.5, 0.2476], ["Mg", "4u", 0, 0.2499, 0.2502], ["Co", "1c", 0, 0, 0.5], ["Fe", "1g", 0, 0.5, 0.5], ["O", "1b", 0.5, 0, 0], ["O", "1d", 0.5, 0, 0.5], ["O", "1f", 0.5, 0.5, 0], ["O", "1h", 0.5, 0.5, 0.5], ["O", "2m", 0, 0.2496, 0], ["O", "2n", 0, 0.2467, 0.5], ["O", "2q", 0, 0, 0.2459], ["O", "2r", 0, 0.5, 0.244], ["O", "4v", 0.5, 0.2502, 0.2511]], "relaxed_in": "r²SCAN+U (U = 2.3 eV on Co and 2.5 eV on Fe)", "starting_structure": "a calculated one from the Materials Project"}, "ground_state": {"method": "r²SCAN+U", "program": "dft", "energy_above_hull_meV_per_atom": 10}, "notes_on_the_results": {"notes": ["By their coarse meshes of k-points, the list's energies can be several meV off.", "The lowest calculated mixture of competing phases rests on the fitted energy of Co, with which that metal's compounds are usually off by 0.1 eV for each of its atoms, and seldom by over 0.3. Alloys and other metal-rich compounds of Co are left out in r²SCAN+U, and one of them might lower the mixture.", "Spins are opposed in all of the Co–Co pairs at 4.20 Å and in all of the Fe–Fe pairs at 4.20 Å. The spins form alternating (120) layers, 3.0 Å apart. The pairs that O bridges at over 140° are Co–O–Co at 4.20 Å (180°), all opposed; Fe–O–Fe at 4.20 Å (180°), all opposed; and Co–O–Fe at 4.23 Å (180°), all opposed.", "This is the lowest state found from 14 collinear starts. The list's distances and energies, per Co or Fe atom, are from rougher runs with fewer k-points, on the structure relaxed from parallel spins. With the two compared states relaxed and with the full k-points, this state lies 61 meV per Co or Fe atom below parallel spins. The list leaves out further states, from −48 up.", "The electrons with a U may settle in several states, and this is the lowest that a search found in this cell. The orbitals with a U have less symmetry than the starting structure, and the atoms were free to follow. A run that starts from free atoms' orbitals, with high parallel spins, ends instead in a metal. That lies 45 meV per atom above the lowest state that a search of the orbitals finds, with both on a starting guess that a learned potential had relaxed and DFT hadn't."]}}